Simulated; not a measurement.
{"formula": "SrAg2TeSe4", "space_group": "Imma", "property": "plasma frequency and Fermi velocity", "method": {"name": "r²SCAN+rVV10", "program": "The DFT code and BoltzTraP2 26.3.1", "known_error": "In our tests on 28 metals, its plasma frequencies missed the measured ones by 13% in the median and were mostly too high, most of all in the magnets Fe and FeSn, at 1.7 and 2.6 times the measured."}, "notes": ["BoltzTraP2 interpolated the bands from 4505 irreducible k-points. The sums over the Fermi surface are at 300 K, without spin–orbit coupling. The plasma frequency is Drude's, unscreened. All electrons are taken to have one mean free path λ, which isn't calculated. Correlations that make electrons heavier are left out.", "The remaining notes are on the crystal's structure and ground state.", "r²SCAN+rVV10 puts Cu's and Ag's filled d levels too high, so such a compound's gap is typically 0.6 to 1.1 eV too narrow, and can close."], "values": {"plasma_frequency_eV": 1.58, "rms_fermi_velocity_1e5_m_per_s": 3.54, "resistivity_times_mean_free_path_1e-16_ohm_m2": 77.5, "lowest_plasma_frequency_eV": 1.42, "highest_plasma_frequency_eV": 1.67, "resistivity_times_mean_free_path_along_best_axis_1e-16_ohm_m2": 68.1, "resistivity_times_mean_free_path_along_worst_axis_1e-16_ohm_m2": 97.7}, "structure": {"cell": {"a": 8.051, "b": 8.218, "c": 11.893}, "sites": [["Ag", "4a", 0, 0, 0], ["Ag", "4c", 0.25, 0.25, 0.25], ["Sr", "4b", 0, 0, 0.5], ["Te", "4d", 0.25, 0.25, 0.75], ["Se", "8h", 0, 0.011, 0.2437], ["Se", "8i", 0.2277, 0.25, 0.9871]], "relaxed_in": "r²SCAN+rVV10", "starting_structure": "a calculated one from the Alexandria database"}, "ground_state": {"method": "r²SCAN+rVV10", "program": "dft", "energy_above_hull_meV_per_atom": 110, "magnetic_order": "none"}, "notes_on_the_results": {"notes": ["The plasma frequency is 1.67 eV along a, 1.64 along b and 1.42 along c, with a root mean square of 1.58. On their own k-mesh, these sums have 0.19 states per eV and atom at the Fermi level.", "The resistivity times λ is 68.1 × 10⁻¹⁶ Ω m² along a, 72.6 along b and 97.7 along c, with a harmonic mean of 77.5.", "The remaining notes are on the crystal's structure and ground state.", "The crystal's relaxation began in space group C2/c with 16 atoms in the primitive cell, and ended within 0.03 Å of the higher symmetry of space group Imma."]}, "run_times": {"this_property": ["r²SCAN+rVV10 single point with band energies, 16 runs (16 atoms, 5×5×5 k-mesh): from 18 s (bands at 40 k-points) to 2.3 min (bands at 901 k-points) on 16 vCPUs, summing to 16 min.", "BoltzTraP2, band interpolation and Boltzmann transport, 5 runs (16 atoms, 6 bands): from 3 s (40 irreducible k-points) to 13 s (1,634 irreducible k-points) on 4 vCPUs (AMD EPYC), summing to 27 s.", "BoltzTraP2, band interpolation and Boltzmann transport (16 atoms, 6 bands, 4,505 irreducible k-points): 65 s on 32 vCPUs (Intel Xeon).", "Together these used 5.0 vCPU-hours."]}}